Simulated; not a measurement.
{"formula": "BaLa2RuO7", "space_group": "P2_1/c", "property": "Mössbauer parameters", "of": {"nucleus": "99Ru"}, "method": {"name": "r²SCAN", "program": "dft", "known_error": "In our tests its isomer shifts missed 11 measured ones by 0.06 mm/s on average, of a range of 1.9."}, "notes": ["The parameters are for atoms at rest. Velocities are for the γ ray of 89.4 keV. The coupling is eQVzz, for the excited level's tabulated quadrupole moment Q of +231 mb (Stone, IAEA, INDC(NDS)-0833, 2021).", "The hyperfine field rests on the calculated magnetic order, leaves out its orbital and dipolar parts, which can be as large, and isn't given as a value. In our tests on two oxides, with parallel spins, it was 0.9 and 2.9 times the measured one.", "The isomer shift is against Ru metal, from the density at the nucleus by a straight line that is fitted to the measured shifts of 11 sites. Four of those are complex ions, which we calculated in salts of our own choice. We haven't compared this nucleus's calculated couplings with measured ones.", "The gradients are those of the magnetic state, whose order, uneven filling of the orbitals or slight distortion can give a site a gradient or an asymmetry that the structure's symmetry forbids.", "The gradient at Ru depends on how its open d shell is filled, which spin–orbit coupling, left out here, can change. In our tests on four salts of Fe with nearly degenerate d orbitals, the splittings were mostly 1.6 to 3 times too large.", "A range runs over a site's atoms, which the magnetic state makes differ.", "The remaining notes are on the crystal's structure and ground state.", "r²SCAN can choose the wrong magnetic order, or give one to a crystal that really has none."], "caution": "The crystal's structure or ground state is in some doubt; see the notes after the results.", "structure": {"cell": {"a": 8.771, "b": 5.803, "c": 12.829, "beta": 104.35}, "sites": [["Ba", "4e", 0.0132, 0.0226, 0.3629], ["La", "4e", 0.3008, 0.5166, 0.4203], ["La", "4e", 0.4326, 0.0071, 0.634], ["Ru", "4e", 0.2195, 0.0276, 0.1618], ["O", "4e", 0.0035, 0.0211, 0.154], ["O", "4e", 0.1918, 0.2416, 0.0446], ["O", "4e", 0.2042, 0.7393, 0.5641], ["O", "4e", 0.2438, 0.202, 0.7554], ["O", "4e", 0.2625, 0.6648, 0.7865], ["O", "4e", 0.442, 0.0405, 0.1741], ["O", "4e", 0.491, 0.2347, 0.4924]], "relaxed_in": "r²SCAN", "starting_structure": "a guess, made by putting other elements into another crystal's structure, and relaxing or resizing it with learned potentials"}, "values": {"sites": {"Ru": {"isomer_shift_mm_per_s": 0.29, "quadrupole_coupling_mm_per_s": {"from": -0.65, "to": -0.63}, "Vzz_1e21_V_per_m2": {"from": -8.34, "to": -8.07}, "asymmetry": 0.32, "Vzz_axis": "towards a neighbouring O", "contact_hyperfine_field_T": null}}}, "ground_state": {"method": "r²SCAN", "program": "dft", "energy_above_hull_meV_per_atom": 0, "magnetic_order": "antiferromagnetic"}, "notes_on_the_results": {"notes": ["At Ru the calculation gives a contact hyperfine field of size 33.1 T.", "By Löwdin's projections, Ru's d orbitals hold 5.92 electrons, and dxy + dx²−y² − (dxz + dyz)/2 − dz² is −0.28, with z along the axis of Vzz. These counts move charge from anions to cations, so they compare only between sites with like neighbours, and to about 0.03 electron. A positive imbalance makes Vzz more positive, but uneven p orbitals, which aren't counted, often outweigh it.", "The remaining notes are on the crystal's structure and ground state.", "Without a U, the gap in r²SCAN of a compound with moments on an open d shell can be several times too narrow.", "The ground state leaves out spin–orbit coupling, which is strong on Ru, and can change or remove the moments, and with them the order and any gap."]}, "run_times": {"this_property": ["r²SCAN single point with electric field gradients (88 atoms, 72 k-points, spin-polarised): 4.5 min on 32 vCPUs (AMD EPYC).", "r²SCAN single point (88 atoms, 72 k-points, spin-polarised): 8.1 min on 32 vCPUs (AMD EPYC).", "Together these used 6.7 vCPU-hours."]}}